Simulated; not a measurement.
{"material": "amorphous SiO₂/largely crystalline HfO₂ with an oxide layer of 75% Sm and 25% P", "family": "dipole layers between amorphous silica and largely crystalline hafnia", "design": {"dopant": "Sm", "codopant": "P", "share": 25}, "added_cations_1e14_per_cm2": {"P": 1.81, "Sm": 5.44}, "method": "Learned potentials made this structure. NEP89 quenched the two films, and PET-MAD relaxed them, and then, with every mass set to 25 u, melted the middle of the stack at 5000 K, held it at 3200 K for 4.5 ps, cooled it to 1400 K in 9 ps and then to 100 K, and relaxed it. r²SCAN in our DFT code at 500 eV (PAW, Γ point, dipole correction) then relaxed it for up to 12 steps, towards 0.12 eV/Å. Atoms tagged 0 stayed where the potentials put them, and those tagged 2 moved as one body. The undoped stacks' and crystalline oxides' values were calculated beforehand in our DFT code, with the same PAW files. A threshold shift is the vacuum step of a blank, which is the same stack with a layer of HfO₂, less this stack's. The learned potential is poor for open 4f shells, so it melted Y in place of Sm, and only the DFT relaxation tells the two apart. There Sm is trivalent, with its 4f electrons held in the core, so their levels are left out of the gap. In trials with P alone, no chain of bonds joined the silica to the hafnia in 3 of 16 cells. The shift of such a cell is that of two separate faces with the oxide between them, and not of a bonded gate stack.", "check_against_measurements": "This method missed its check: for six elements, differences between mean shifts were 0.32 V off, where 0.25 was allowed and predicting no change gives 0.44. That supports a large change's direction, and not its size. The other quantities are unchecked. No measured shift was compared for P. No measured shift was compared for Sm.", "limits": "There is no silicon channel, gate metal or fixed charge, and the layer was put at the interface by hand. The potentials have no explicit long-range electrostatics. PET-MAD's energies favour large dipoles more than r²SCAN's do, so it probably exaggerates differences between layers. The slab's free faces can set its gap. The melt's height is fixed by an assumed volume for each oxide, which the added thickness mostly repeats.", "note": "This is one small glass. Its step scatters from glass to glass by 0.6 to 1.2 V, depending on the layer, so only the mean of many is a prediction. A state's shares are as our DFT code divides it among the atoms, and another division would give other shares.", "caution": "Some of these results are doubtful; see the notes after them.", "zero_of_the_shifts": "The blank only adds HfO₂ to HfO₂, which should shift nothing, yet its vacuum step lies 0.26 ± 0.05 V from that of the stack with no layer, for an unknown cause. So the zero of these shifts is unsure by about that much, and those from the blank were mostly more negative than the measured ones.", "threshold_shift_of_all_cells_V": {"mean": -0.531, "standard_error": 0.08, "cells": 126, "mean_from_the_stack_with_no_layer": -0.278}, "r2SCAN": {"vacuum_step_hafnia_less_silica_eV": -0.241, "slab_gap_eV": 1.985, "highest_filled_state_shares": {"O": 0.94, "Si": 0.0, "Hf": 0.03, "Sm": 0.02, "P": 0.0}, "lowest_empty_state_shares": {"O": 0.42, "Si": 0.58, "Hf": 0.0, "Sm": 0.0, "P": 0.0}, "threshold_shift_V": -1.613, "largest_force_left_eV_per_angstrom": 0.615, "dopants": {"P": {"effective_coordination_number": 3.93, "oxygen_bond_angstrom": 1.535, "share_of_its_oxygens_on_Si": 0.25, "share_of_its_oxygens_on_Hf": 0.38}, "Sm": {"effective_coordination_number": 5.84, "oxygen_bond_angstrom": 2.347, "share_of_its_oxygens_on_Si": 0.46, "share_of_its_oxygens_on_Hf": 0.46}}, "Si_O_Si_bridges": 39, "oxygens_on_one_Si": 17, "O_O_bonds": 0}, "structure_from_the_learned_potentials": {"cell_angstrom": [10.5, 10.5, 30.0], "elements": "O O O O O O O O O O Si O O Si O Si O Si Si Si O O Si O Si Si O O O O O O O O O Si Si Si Si O O O O Si Si Si Si O O O O O O Si O Si Si Si O Si Si O O O Si O O O O O O O Hf O O Hf O O O Hf Hf O Hf O Hf Hf Hf Hf O Hf O O Hf O O O Hf Hf Hf O O O O O O O O O O O O Hf Hf O Hf Hf O O O Hf O O Hf O O O O O Hf O O O O O O Hf O O Hf O O O O Hf O O O Sm O P O O P O Sm Sm O O Sm O Sm O O O Sm O", "tags": "0000001010011001100101110011100000010111111100110101001010111010101111111112112222111122112121221122222111122212112212111111212121221221221122221111111111111111111111", "positions_angstrom": [[5.554, 1.892, 6.424], [6.562, 4.452, 5.916], [10.26, 9.547, 7.861], [0.335, 1.472, 8.98], [4.855, 10.169, 7.788], [3.696, 0.195, 5.448], [7.326, 0.621, 11.886], [0.95, 10.071, 5.534], [3.378, 9.086, 10.411], [6.982, 8.707, 7.889], [5.445, 3.518, 6.718], [1.956, 5.52, 16.51], [0.332, 0.957, 12.332], [2.313, 3.588, 6.352], [0.058, 5.784, 8.127], [3.401, 7.653, 9.781], [3.705, 6.436, 10.831], [0.138, 5.9, 6.512], [1.889, 1.726, 8.584], [3.208, 5.379, 17.513], [4.656, 7.613, 8.694], [2.015, 7.264, 8.989], [2.678, 3.292, 13.221], [7.442, 4.477, 10.545], [2.177, 0.62, 5.908], [10.296, 10.442, 9.19], [6.661, 3.084, 12.633], [3.516, 0.916, 15.534], [5.301, 0.838, 13.503], [8.821, 9.131, 5.831], [3.919, 3.954, 6.26], [5.776, 3.847, 8.308], [0.394, 7.495, 6.163], [2.238, 0.575, 7.516], [6.264, 9.827, 5.648], [3.762, 0.614, 13.999], [7.304, 8.705, 6.276], [10.334, 2.279, 12.956], [0.776, 6.341, 9.492], [9.865, 4.852, 15.112], [8.711, 0.152, 9.635], [8.368, 5.318, 12.884], [3.005, 9.797, 13.476], [2.578, 5.588, 11.656], [7.601, 5.665, 6.358], [6.919, 4.729, 9.112], [7.688, 10.019, 10.728], [3.68, 8.05, 15.344], [7.612, 5.646, 7.98], [2.094, 6.254, 13.021], [9.173, 5.46, 5.912], [0.686, 8.626, 12.512], [2.057, 3.175, 7.899], [10.387, 9.056, 6.319], [0.496, 9.568, 10.309], [5.102, 0.3, 6.304], [7.917, 3.988, 12.128], [5.566, 8.991, 8.654], [1.385, 5.265, 10.546], [10.188, 8.48, 11.302], [6.68, 1.49, 13.077], [7.103, 7.134, 5.821], [4.673, 4.836, 17.143], [1.957, 2.213, 5.485], [8.928, 5.926, 14.351], [1.336, 4.87, 6.002], [6.267, 9.498, 10.086], [9.168, 2.989, 12.07], [3.056, 1.744, 12.982], [10.154, 7.144, 10.363], [2.708, 1.519, 9.924], [8.604, 8.876, 11.491], [1.097, 3.934, 15.562], [8.363, 1.645, 20.821], [8.399, 6.808, 20.898], [1.336, 7.171, 23.02], [6.674, 1.594, 18.861], [8.388, 4.232, 20.618], [8.336, 5.805, 24.496], [10.086, 4.506, 24.125], [4.838, 1.922, 23.023], [4.838, 5.802, 24.492], [10.13, 5.415, 20.401], [2.323, 9.491, 19.334], [1.211, 2.848, 19.071], [8.392, 8.099, 19.26], [6.584, 9.754, 24.122], [6.589, 4.509, 24.123], [2.804, 4.268, 18.69], [6.568, 0.263, 20.365], [6.585, 8.282, 22.73], [1.349, 4.249, 20.679], [1.335, 1.92, 23.024], [6.914, 4.188, 18.578], [1.335, 8.611, 24.545], [8.334, 0.553, 24.499], [4.975, 8.141, 19.114], [9.937, 0.282, 20.462], [10.084, 9.756, 24.123], [3.087, 3.031, 22.738], [10.086, 3.032, 22.737], [8.333, 8.611, 24.542], [4.84, 3.362, 24.549], [1.416, 6.876, 20.795], [10.083, 1.498, 18.886], [4.853, 4.432, 20.419], [8.212, 7.681, 17.3], [4.833, 0.552, 24.495], [10.086, 8.282, 22.733], [3.086, 8.283, 22.733], [6.664, 9.258, 18.931], [8.336, 7.17, 23.018], [3.029, 5.553, 20.475], [10.094, 4.043, 18.783], [4.835, 7.17, 23.018], [3.087, 4.506, 24.125], [1.313, 1.427, 20.826], [1.337, 5.801, 24.493], [5.973, 9.195, 15.472], [6.687, 5.313, 20.489], [1.283, 8.745, 16.771], [2.92, 3.745, 14.73], [1.182, 7.991, 18.577], [10.101, 6.713, 18.881], [8.337, 3.363, 24.549], [8.276, 9.628, 20.752], [10.083, 5.753, 22.537], [10.174, 9.228, 19.188], [8.336, 1.919, 23.025], [4.846, 1.67, 20.855], [1.335, 3.36, 24.552], [3.078, 0.504, 22.538], [7.518, 6.274, 15.09], [3.086, 5.755, 22.538], [10.082, 0.504, 22.54], [3.196, 0.43, 20.452], [4.836, 8.61, 24.546], [6.583, 0.504, 22.538], [8.398, 2.797, 18.996], [4.778, 9.663, 20.471], [1.333, 0.551, 24.497], [6.588, 5.754, 22.535], [6.589, 3.033, 22.735], [3.084, 9.757, 24.123], [8.454, 2.424, 16.677], [3.043, 1.598, 18.787], [1.271, 2.564, 16.981], [2.214, 0.053, 11.49], [3.273, 4.152, 12.014], [8.743, 1.527, 15.5], [3.131, 6.723, 18.566], [4.224, 9.461, 17.404], [4.785, 8.591, 16.205], [9.703, 7.355, 14.34], [2.303, 0.24, 17.09], [4.921, 2.998, 18.775], [5.32, 7.42, 17.091], [9.913, 2.155, 14.615], [1.694, 7.929, 14.28], [9.101, 0.094, 15.824], [8.149, 8.585, 15.448], [1.002, 3.401, 13.269], [4.616, 6.989, 20.846], [6.564, 6.747, 19.137], [6.784, 5.817, 17.055], [7.558, 1.489, 14.472]]}, "structure_after_r2SCAN": {"cell_angstrom": [10.5, 10.5, 30.0], "elements": "O O O O O O O O O O Si O O Si O Si O Si Si Si O O Si O Si Si O O O O O O O O O Si Si Si Si O O O O Si Si Si Si O O O O O O Si O Si Si Si O Si Si O O O Si O O O O O O O Hf O O Hf O O O Hf Hf O Hf O Hf Hf Hf Hf O Hf O O Hf O O O Hf Hf Hf O O O O O O O O O O O O Hf Hf O Hf Hf O O O Hf O O Hf O O O O O Hf O O O O O O Hf O O Hf O O O O Hf O O O Sm O P O O P O Sm Sm O O Sm O Sm O O O Sm O", "tags": "0000001010011001100101110011100000010111111100110101001010111010101111111112112222111122112121221122222111122212112212111111212121221221221122221111111111111111111111", "positions_angstrom": [[5.554, 1.892, 6.424], [6.562, 4.452, 5.916], [10.26, 9.547, 7.861], [0.335, 1.472, 8.98], [4.855, 10.169, 7.788], [3.696, 0.195, 5.448], [7.252, 0.55, 11.797], [0.95, 10.071, 5.534], [3.477, 8.854, 10.68], [6.982, 8.707, 7.889], [5.445, 3.518, 6.718], [1.678, 5.457, 16.299], [0.331, 0.83, 12.237], [2.313, 3.588, 6.352], [0.058, 5.784, 8.127], [3.454, 7.537, 9.82], [3.763, 6.184, 10.679], [0.138, 5.9, 6.512], [1.889, 1.726, 8.584], [3.057, 5.109, 17.116], [4.656, 7.613, 8.694], [2.044, 7.268, 9.022], [2.584, 3.301, 13.185], [7.335, 4.334, 10.531], [2.177, 0.62, 5.908], [10.296, 10.442, 9.19], [6.821, 2.938, 12.81], [3.911, 1.374, 15.841], [5.232, 0.787, 13.472], [8.821, 9.131, 5.831], [3.919, 3.954, 6.26], [5.776, 3.847, 8.308], [0.394, 7.495, 6.163], [2.238, 0.575, 7.516], [6.264, 9.827, 5.648], [3.84, 0.849, 14.346], [7.304, 8.705, 6.276], [10.289, 2.182, 12.729], [0.814, 6.304, 9.469], [9.535, 4.775, 15.077], [8.708, 0.123, 9.613], [8.526, 5.138, 12.638], [2.792, 10.079, 14.331], [2.58, 5.361, 11.448], [7.601, 5.665, 6.358], [6.919, 4.729, 9.112], [7.714, 9.945, 10.7], [3.749, 7.518, 14.845], [7.612, 5.646, 7.98], [1.949, 5.999, 12.747], [9.173, 5.46, 5.912], [0.833, 8.664, 12.474], [2.057, 3.175, 7.899], [10.387, 9.056, 6.319], [0.556, 9.56, 10.268], [5.102, 0.3, 6.304], [7.958, 3.804, 12.019], [5.566, 8.991, 8.654], [1.427, 5.062, 10.305], [10.291, 8.476, 11.294], [6.675, 1.309, 13.078], [7.103, 7.134, 5.821], [4.51, 4.596, 16.668], [1.957, 2.213, 5.485], [8.829, 5.858, 14.088], [1.336, 4.87, 6.002], [6.29, 9.418, 10.084], [9.173, 2.804, 11.724], [3.054, 1.764, 13.18], [10.263, 7.094, 10.428], [2.686, 1.447, 9.934], [8.692, 8.868, 11.481], [0.802, 3.834, 15.414], [8.207, 1.218, 20.454], [8.265, 6.384, 20.521], [1.194, 6.683, 22.627], [6.574, 1.172, 18.439], [8.195, 3.827, 20.246], [8.194, 5.317, 24.103], [9.944, 4.018, 23.732], [4.697, 1.434, 22.63], [4.697, 5.314, 24.099], [9.956, 5.009, 20.015], [2.198, 9.077, 18.949], [1.058, 2.455, 18.729], [8.25, 7.711, 18.919], [6.442, 9.266, 23.729], [6.447, 4.021, 23.73], [2.598, 3.936, 18.196], [6.405, -0.137, 19.967], [6.443, 7.794, 22.337], [1.228, 3.815, 20.291], [1.194, 1.432, 22.631], [6.77, 3.796, 18.159], [1.193, 8.123, 24.152], [8.192, 0.064, 24.107], [4.852, 7.727, 18.728], [9.792, -0.119, 20.078], [9.942, 9.268, 23.73], [2.945, 2.543, 22.346], [9.945, 2.544, 22.344], [8.191, 8.123, 24.149], [4.698, 2.874, 24.156], [1.282, 6.435, 20.369], [9.943, 1.121, 18.521], [4.656, 3.95, 19.877], [8.145, 7.431, 16.91], [4.691, 0.064, 24.102], [9.944, 7.793, 22.34], [2.944, 7.795, 22.34], [6.52, 8.872, 18.542], [8.194, 6.682, 22.625], [2.921, 5.076, 20.074], [9.942, 3.669, 18.414], [4.693, 6.682, 22.625], [2.946, 4.018, 23.732], [1.157, 0.998, 20.468], [1.195, 5.313, 24.1], [5.806, 8.997, 15.066], [6.446, 4.877, 20.055], [1.128, 8.333, 16.469], [2.698, 3.86, 14.657], [1.044, 7.552, 18.274], [9.917, 6.309, 18.503], [8.195, 2.875, 24.157], [8.127, 9.222, 20.364], [9.942, 5.265, 22.144], [10.064, 8.806, 18.865], [8.194, 1.431, 22.632], [4.714, 1.19, 20.472], [1.194, 2.872, 24.16], [2.937, 0.016, 22.146], [7.359, 6.298, 14.577], [2.944, 5.267, 22.146], [9.94, 0.016, 22.147], [3.053, 0.018, 20.072], [4.694, 8.122, 24.153], [6.442, 0.016, 22.146], [8.233, 2.418, 18.678], [4.623, 9.216, 20.068], [1.191, 0.063, 24.104], [6.446, 5.266, 22.142], [6.447, 2.545, 22.343], [2.943, 9.269, 23.73], [8.368, 2.193, 16.41], [2.799, 1.222, 18.438], [1.053, 2.294, 16.574], [2.351, -0.014, 11.657], [3.257, 3.943, 11.886], [8.817, 1.291, 15.308], [3.077, 6.378, 18.231], [4.018, 9.076, 16.905], [4.699, 8.236, 15.771], [9.674, 7.221, 14.03], [2.118, -0.084, 16.621], [4.737, 2.526, 17.966], [5.32, 7.159, 16.706], [9.715, 2.143, 14.32], [1.557, 7.55, 14.278], [9.471, -0.022, 15.645], [8.064, 8.554, 15.131], [0.906, 3.328, 13.102], [4.571, 6.482, 20.459], [6.466, 6.355, 18.727], [6.776, 5.48, 16.584], [7.594, 0.879, 14.381]]}, "notes_on_the_results": {"known_limit": "Where our DFT code holds a lanthanide's 4f shell in the core, it uses pslibrary's PAW files with an added f projector. That projector was set by agreement with VASP, so a repeat in VASP isn't wholly independent. "}, "run_times": ["melt and quench of 2 cells with the learned potential PET-MAD, 64 runs (166 atoms): 2,978 to 6,451 s each on 4 vCPUs (AMD EPYC, Intel Xeon).", "r²SCAN relaxation in our DFT code, 128 runs (166 atoms): 169 to 1,270 s each on 16 vCPUs (AMD EPYC, Intel Xeon).", "HSE06 single point in our DFT code, 3 runs (166 atoms): 434 to 578 s each on 16 vCPUs (AMD EPYC)."]}